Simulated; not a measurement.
{"formula": "NH4ZnBr3", "space_group": "P1", "property": "refractive index and optical absorption", "method": {"name": "r²SCAN+rVV10 by independent particles, moved to HSE06's gap, without excitons, local fields, phonons or spin–orbit coupling", "program": "dft", "known_error": "In our tests on 54 crystals with direct gaps over 1.2 eV, it missed the refractive index measured below the gap by 3% on average, while Abbe numbers were about a quarter too high, and absorption near the edge was often only half the measured."}, "notes": ["Local fields would lower the index and the absorption most for light polarised perpendicular to its chains.", "The onsets rest on HSE06's gap, which is too narrow in such halides, and leave out excitons, which lower a real edge and so take back part of that error. In our tests on five, that gap lay from 1.5 eV under the measured edge of absorption to 0.3 above it.", "The remaining notes are on the crystal's structure and ground state.", "The gap in r²SCAN+rVV10 is typically 20 to 30% too narrow, by our tests."], "caution": "Some of these results are doubtful; see the notes after them.", "structure": {"cell": {"a": 6.164, "b": 8.264, "c": 13.984, "alpha": 85.13, "beta": 100.62, "gamma": 89.38}, "sites": [["N", "1a", 0, 0, 0], ["N", "1a", 0.2965, 0.5194, 0.5257], ["N", "1a", 0.664, 0.4494, 0.1425], ["N", "1a", 0.8208, 1.0829, 0.5885], ["H", "1a", -0.185, 0.1518, 0.523], ["H", "1a", 0.0712, 1.0531, 0.0624], ["H", "1a", 0.0733, 0.0422, 0.9433], ["H", "1a", 0.2965, 0.506, 0.453], ["H", "1a", 0.303, 0.4081, 0.5657], ["H", "1a", 0.5384, 0.5279, 0.1487], ["H", "1a", 0.6008, 0.3622, 0.0974], ["H", "1a", 0.7279, 0.3962, 0.2114], ["H", "1a", 0.6843, 1.1079, 0.6181], ["H", "1a", 0.7865, 0.5082, 0.1135], ["H", "1a", 0.4317, 0.5845, 0.5523], ["H", "1a", 0.8233, 0.9611, 0.5779], ["H", "1a", 0.9616, 1.1076, 0.6363], ["H", "1a", 0.8348, 0.0317, 0.9827], ["H", "1a", 1.0209, 0.8752, 1.0099], ["H", "1a", 1.153, 0.5814, 0.5299], ["Zn", "1a", 0.03, 0.6074, 0.8492], ["Zn", "1a", 0.0535, 1.1009, 0.3169], ["Zn", "1a", 0.5048, 0.3221, 0.8124], ["Zn", "1a", 0.5698, 0.7934, 0.3695], ["Br", "1a", 0.2151, 0.2024, 0.1854], ["Br", "1a", 0.3349, 0.9716, 0.4463], ["Br", "1a", 0.3322, 0.6051, 0.2906], ["Br", "1a", 0.3771, 0.602, 0.7858], ["Br", "1a", 0.3546, 0.1724, 0.6763], ["Br", "1a", 0.4885, 0.1837, 0.9665], ["Br", "1a", 0.8, 0.693, 0.5235], ["Br", "1a", 0.7759, 0.9086, 0.2501], ["Br", "1a", 0.87, 0.3089, 0.3837], ["Br", "1a", 0.8929, 0.3452, 0.7943], ["Br", "1a", 0.8577, 0.8583, 0.7871], ["Br", "1a", 1.0933, 0.5912, 0.0239]], "relaxed_in": "r²SCAN+rVV10", "starting_structure": "a calculated one from the Alexandria database"}, "values": {"refractive_index_at_long_wavelengths": 1.72, "electronic_permittivity": 2.96, "refractive_index_at_589_nm": 1.75, "refractive_index_at_589_nm_by_polarisation": {"at 30° from a": 1.74, "at 12° from b": 1.75, "at 16° from c": 1.76}, "birefringence_at_long_wavelengths": 0.019, "birefringence_at_589_nm": 0.02, "abbe_number": 32, "onset_of_direct_absorption_at_1_per_μm_eV": 4.88, "onset_above_band_gap_eV": 0.17, "onset_of_direct_absorption_at_10_per_μm_eV": 5.6, "direct_absorption_at_589_nm_per_μm": 0, "efficiency_of_an_ideal_solar_cell_0.5_μm_thick_by_direct_absorption_percent": 0.0}, "ground_state": {"method": "r²SCAN+rVV10", "program": "dft", "energy_above_hull_meV_per_atom": 12, "magnetic_order": "none"}, "notes_on_the_results": {"notes": ["Every transition is moved up by 0.77 eV, which makes the least direct gap 4.71 eV, as in HSE06. That is also its band gap.", "The transition across r²SCAN+rVV10's least direct gap, at Γ, is weak: its Kane energy 2|p|²/m is 0.75 eV, as a mean over polarisations. The first transition at that point whose mean Kane energy is 1 eV or more lies 0.17 eV higher.", "Some polarisation reaches 1 per μm at 4.76 eV, and at 4.93 eV all of them do, a spread of 0.17 eV. The first polarisation lies at 20° from a and the last at 6° from c, 82° apart.", "Up to 12 eV, the mean ε₂, smoothed by 0.1 eV, has a peak of 4.4 at 8.5 eV.", "Spin–orbit coupling, which is left out, narrows the band gap by 0.07 eV, and may move the onsets by as much.", "The remaining notes are on the crystal's structure and ground state.", "The crystal's relaxation moved far from the starting structure."]}, "run_times": {"this_property": ["HSE06 single point with band energies (36 atoms, 12 k-points, bands at 6 k-points): 50 s on 32 vCPUs (Intel Xeon).", "r²SCAN+rVV10 single point with independent-particle optics (36 atoms, 30 k-points, 219 bands, k·p interpolation between the k-points): 80 s on 16 vCPUs (Intel Xeon).", "r²SCAN+rVV10 single point with independent-particle optics (36 atoms, 30 k-points, 1 k-point for the optics, 72 empty bands): 67 s on 16 vCPUs (Intel Xeon).", "Together these used 66 vCPU-minutes."]}}